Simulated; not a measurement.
{"formula": "YAu6Si2", "space_group": "P4/mmm", "property": "Bader charges", "method": {"name": "r²SCAN, with Bader's analysis of the density", "program": "our DFT code", "known_error": "In our tests on over 100 crystals, our DFT code's and VASP's mean charges of an element differed by 0.01 e in the median, and by about 0.3 e at most, in perchlorates, where our DFT code's match a calculation with all the electrons."}, "notes": ["Sites are numbered by element in the order of the structure's list, and are given only where an element's atoms differ by 0.05 e or more.", "A Bader charge is not an oxidation state: in a salt it's usually smaller, and in an alloy it also counts how the atoms share the space.", "Our own script averages the atoms' charges, and gives any maximum of the density on a bond between two like atoms of a non-metal or metalloid to those atoms.", "Electrons between the atoms, as in an electride, count as an atom's unless the density has a maximum there.", "The values leave out spin–orbit coupling."], "values": {"mean_charges_e": {"Y": 1.83, "Au": -0.45, "Si": 0.45}, "charges_of_unlike_sites_e": {"Au1": -0.1, "Au2": -0.12, "Au3": -0.62}, "mean_basin_volumes_Å3": {"Y": 15.3, "Au": 19.9, "Si": 14.0}}, "structure": {"cell": {"a": 4.301, "c": 8.779}, "sites": [["Y", "1a", 0, 0, 0], ["Au", "1b", 0, 0, 0.5], ["Au", "1d", 0.5, 0.5, 0.5], ["Au", "4i", 0, 0.5, 0.27], ["Si", "2h", 0.5, 0.5, 0.1312]], "relaxed_in": "r²SCAN", "starting_structure": "a calculated one from the Alexandria database"}, "ground_state": {"method": "r²SCAN", "program": "our DFT code", "energy_above_hull_meV_per_atom": 10, "magnetic_order": "none"}, "run_times": {"this_property": ["Our DFT code, r²SCAN single point with Bader charges (9 atoms, 512 k-points): 28 s on 4 vCPUs (AMD EPYC)."]}}